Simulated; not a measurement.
{"formula": "SrPd2Ag10", "space_group": "Fmmm", "property": "electric field gradients and quadrupole couplings", "method": {"name": "r²SCAN", "program": "our DFT code", "known_error": "In our tests on 74 crystals, 83 quadrupole couplings of various elements lay typically 10% from the measured ones, and within 25% four times in five, though small ones can be far off."}, "notes": ["The gradients are for atoms at rest. Vzz is the tensor's principal value of largest size. A coupling is the size of eQVzz/h, for the isotope's tabulated quadrupole moment Q (Stone, IAEA, INDC(NDS)-0833, 2021). A site's number counts its element's sites in the structure's order.", "The gradient at Pd is what is left of large parts that cancel. In our repeats of gradients over 0.3 × 10²¹ V/m² that passed our other checks, our DFT code's and VASP's sizes differed by over a quarter at 3 of 36 sites of Pd and 12 of 55 of Pt."], "caution": "Some of these results are doubtful; see the notes after them.", "values": {"sites": {"Sr": {"Vzz_1e21_V_per_m2": -1.54, "asymmetry": 0.42, "isotope": "87Sr", "quadrupole_coupling_size_MHz": 11.3, "highest_NQR_line_MHz": 1.86}, "Pd": {"Vzz_1e21_V_per_m2": -5.54, "asymmetry": 0.85, "Vzz_axis": "at 47° to its shortest bond (to Ag)", "isotope": "105Pd", "quadrupole_coupling_size_MHz": 88.4, "highest_NQR_line_MHz": 23.9}, "Ag1": {"Vzz_1e21_V_per_m2": -6.74, "asymmetry": 0.89}, "Ag2": {"Vzz_1e21_V_per_m2": -8.38, "asymmetry": 0.11}, "Ag3": {"Vzz_1e21_V_per_m2": 5.52, "asymmetry": 0.87}}}, "structure": {"cell": {"a": 5.493, "b": 13.23, "c": 13.471}, "sites": [["Sr", "4a", 0, 0, 0], ["Pd", "8e", 0.25, 0.25, 0], ["Ag", "8d", 0.25, 0, 0.25], ["Ag", "16m", 0, 0.1115, 0.3899], ["Ag", "16m", 0, 0.1788, 0.1729]], "relaxed_in": "r²SCAN", "starting_structure": "a calculated one from the Alexandria database"}, "ground_state": {"method": "r²SCAN", "program": "our DFT code", "energy_above_hull_meV_per_atom": 32, "magnetic_order": "none"}, "notes_on_the_results": {"notes": ["By Löwdin's projections, Pd's d orbitals hold 9.53 electrons, and dxy + dx²−y² − (dxz + dyz)/2 − dz² is +0.04, with z along the axis of Vzz. These counts move charge from anions to cations, so they compare only between sites with like neighbours, and to about 0.03 electron. A positive imbalance makes Vzz more positive, but uneven p orbitals, which aren't counted, often outweigh it.", "At Sr, Ag1, Ag2 and Ag3, a coarser mesh of k-points may change the gradient by up to a quarter, or by 0.04 × 10²¹ V/m² where it is small.", "Where the asymmetry is near 1, Vzz's sign and axis say little."]}, "run_times": {"this_property": ["Our DFT code, r²SCAN single point with electric field gradients, 2 runs (13 atoms): 10 s (360 k-points) and 15 s (768 k-points) on 16 vCPUs (AMD EPYC).", "Our DFT code, r²SCAN single point (13 atoms, 360 k-points): 39 s on 16 vCPUs (Intel Xeon).", "Together these used 17 vCPU-minutes."]}}